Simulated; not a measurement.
{"formula": "WCrB2", "space_group": "I-4m2", "property": "orbital make-up of the electronic states", "method": {"name": "r²SCAN, with Löwdin's projections of the states", "program": "our DFT code", "known_error": "In our tests on 61 crystals, our DFT code and VASP agreed within 0.05 eV on a centre and 1 point on a share nine times in ten, but another choice of orbitals often changes a share by 10 to 60% of itself, and typically moves a centre by 0.1 eV, or by 0.3 for an early metal's d and 0.7 for a metal's p."}, "notes": ["Our DFT code projects the states on free atoms' orbitals, made orthogonal by Löwdin's method, and our own script averages over energy, so counts and shares are approximate.", "A shell's centre is the mean energy of the middle 80% of its filled states, over all its element's atoms, and its marks are the means around their 10% and 90% points. Its count includes its share of the bonds, so a formally empty shell has one too.", "Energies are from the Fermi level, and states are counted down to −17 eV. A shell may have gaps between its marks, so its centre is a mean and needn't be a level. Weight in a distant band can pull a mark far out, and the centre too.", "Densities of states are of both spins, and are converged to about 5%, except beside narrow peaks and in dips. Those at the Fermi level are averaged over about 0.1 eV, so beside a steep edge they take in its tail.", "The rest of the states lies in shells that aren't named, such as most elements' outer s, or in no orbital, as between the atoms. Most metals' empty p shells aren't projected on, so their neighbours' counts and shares take in part of that weight.", "These states are calculated without spin–orbit coupling, which would split W 5d.", "The remaining notes are on the crystal's structure and ground state.", "r²SCAN can give a metal moments that are too large, or that the real one lacks, and can choose the wrong order."], "values": {"filled_shells": {"W 5d": {"electrons_per_atom": 4.9, "centre_eV": -4.31, "lower_mark_eV": -8.6, "upper_mark_eV": -1.1}, "Cr 3d": {"electrons_per_atom": 5.1, "centre_eV": -2.69, "lower_mark_eV": -6.2, "upper_mark_eV": -0.6}, "B 2p": {"electrons_per_atom": 2.5, "centre_eV": -5.58, "lower_mark_eV": -10.0, "upper_mark_eV": -2.8}}, "states_at_the_fermi_level_per_eV_per_atom": 0.27, "mean_states_per_eV_per_atom_in_ranges_from_the_fermi_level": {"−1.5 to 0 eV": 0.39, "−0.3 to 0 eV": 0.25, "0 to 0.3 eV": 0.41, "0 to 1.5 eV": 0.54}, "shares_at_the_fermi_level_percent": {"Cr 3d": 57, "W 5d": 30, "B 2p": 10, "the rest": 3}, "states_at_the_fermi_level_per_eV_per_atom_of_its_element": {"W 5d": 0.33, "Cr 3d": 0.62, "B 2p": 0.057}}, "structure": {"cell": {"a": 3.056, "c": 16.283}, "sites": [["W", "4e", 0, 0, 0.1956], ["Cr", "4f", 0, 0.5, 0.0519], ["B", "4e", 0, 0, 0.3513], ["B", "4f", 0, 0.5, 0.5859]], "relaxed_in": "r²SCAN", "starting_structure": "a calculated one from the Open Quantum Materials Database"}, "ground_state": {"method": "r²SCAN", "program": "our DFT code", "energy_above_hull_meV_per_atom": 0, "magnetic_order": "antiferromagnetic"}, "notes_on_the_results": {"notes": ["Within 1.5 eV of the Fermi level the density of states, per eV and atom and averaged over about 0.1 eV, is highest (0.70) at +1.25 eV. Within 1.5 eV of the Fermi level it is lowest (0.22) at −1.40 eV."]}, "run_times": {"this_property": ["Our DFT code, r²SCAN single point with density of states (16 atoms, 648 k-points, 3,840-point k-mesh for the density of states, spin-polarised): 4.2 min on 16 vCPUs (Intel Xeon)."]}}